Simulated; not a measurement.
{"formula": "SnSeS", "space_group": "P3m1", "property": "point defect", "of": {"defect": "S on Se's site"}, "method": {"name": "DD-RSH-CAM supercell at one k-point, with the atoms held where r²SCAN+rVV10 left them after a search in PBEsol, and corrected for its size", "program": "VASP 6.6.1, with our DFT code for the band gap and the permittivities, and pydefect 0.10.1 for the correction"}, "notes": ["Charges from +4 to −2 were calculated, in a supercell of 54 atoms whose images lie 11.2 Å apart. There, at one mean-value k-point, away from Γ, VASP relaxed 22 defect structures with PBEsol, and then, with r²SCAN+rVV10, the best at each charge that the defect held. A relaxation stops, often at its first step in the second functional, once it is predicted to gain under 4 meV more in the first or 8 meV in the second, and that gain is counted. One that runs out of steps may have up to 50 meV left. The size correction (after Kumagai and Oba) uses a static permittivity of 6.7 to 19.0 by axis.", "VASP then ran DD-RSH-CAM on four of the defect's structures and on the perfect cell, with the atoms held. Those are the states that were stable in r²SCAN or might become so, and the hybrid hasn't tested any other charge. The valence-band top is the perfect cell's highest level, moved by r²SCAN's step from its k-point to the true top, and the gap of 1.9 eV is DD-RSH-CAM's by our DFT code. These values leave out spin–orbit coupling, which narrows the ground state's gap by 0.12 eV. DD-RSH-CAM's share of exact exchange falls from 100% at short range to 13% at long range, which is the inverse of the crystal's electronic permittivity, and is half way between at 0.4 Å.", "An electron that might trap itself beside it wasn't sought. Only the nearest neighbours are listed, so longer bonds may be left out.", "The remaining notes are on the crystal's structure and ground state.", "The gap in r²SCAN+rVV10 is typically 20 to 30% too narrow, by our tests.", "With spin–orbit coupling a gap in r²SCAN+rVV10 is usually too narrow, so it needn't be nearer the real one than the gap without."], "caution": "Some of these results are doubtful; see the notes after them.", "values": {"host_band_gap_eV": 1.87, "stable_charges": null, "transition_levels": [{"charges": "+2/0", "above_valence_band_eV": null, "below_conduction_band_eV": null}]}, "structure": {"cell": {"a": 3.744, "c": 6.097}, "sites": [["Sn", "1a", 0, 0, 0], ["Se", "1b", "1/3", "2/3", 0.2611], ["S", "1c", "2/3", "1/3", 0.7624]], "relaxed_in": "r²SCAN+rVV10", "starting_structure": "a calculated one from the Materials Project"}, "ground_state": {"method": "r²SCAN+rVV10", "program": "our DFT code", "energy_above_hull_meV_per_atom": 14, "magnetic_order": "none"}, "notes_on_the_results": {"notes": ["The study in r²SCAN has these doubts. At a charge of +2, but for the move of the valence-band top to HSE06's, holes are bound hardly more deeply than in the perfect crystal, if at all, and may lie on the host. So that charge isn't counted. Whether a charge more positive than 0 is stable isn't known, since that turns on an energy that this method can't give. The hybrid ran only on its structures, so a level beside a charge of +2 isn't settled here either.", "A charge of +3 isn't counted, since its last carriers may belong to the host, and stay near the defect only in so small a cell. But it may be a real state of the defect.", "As the Fermi level rises through the gap, the defect's charge seems to go from +3 to +2, then 0. (+3/+2) isn't settled, and came out 0.32 eV above the valence-band top and 1.55 eV below the conduction-band bottom. (+2/0) isn't settled, and came out 0.44 eV above the valence-band top and 1.43 eV below the conduction-band bottom. It takes more than one electron at once, and there the charge +1 lies at most 0.44 eV higher (which is what a free hole adds to the charge of 0), so the size of any negative U isn't known. No negative state was found to be stable in the gap.", "Counting from the valence-band top, the study from r²SCAN+rVV10's energies, in HSE06's gap of 1.6 eV, has (+2/0) at 0.15 eV. That puts (+2/0) 1.48 eV below HSE06's conduction-band bottom. Not all of that study's levels are settled.", "At a charge of 0, it has 3 Sn at 2.57 Å, where Se had 3 Sn at 2.68 Å. At a charge of +2, it has 3 Sn at 2.55 to 2.58 Å, where Se had 3 Sn at 2.68 Å, and 2 S atoms have moved 0.8 to 0.9 Å towards the defect's site, and two S have formed a bond of 2.10 Å. At a charge of +3, with one unpaired electron and 80% of the atoms' spin on six Se, it has 3 Sn at 2.54 to 2.59 Å, where Se had 3 Sn at 2.68 Å, and 2 S atoms have moved 0.8 to 1.0 Å towards the defect's site, and two S have formed a bond of 2.10 Å.", "The remaining notes are on the crystal's structure and ground state.", "Another structure of this formula, one from OQMD in space group Pmn2_1, lies 9 meV per atom below the crystal."], "on_the_method": {"known_error": "This sort of defect wasn't checked systematically, but donors' levels deeper than 0.1 eV were 0.4 eV from measured ones on average, and anion vacancies' 0.2 eV."}}, "run_times": {"this_property": ["Our DFT code, r²SCAN DFPT permittivity and Born charges with their ground state (3 atoms, 243 k-points, further k-points of its own for the field's response): 26 s on 4 vCPUs (Intel Xeon).", "Our DFT code, RPA@r²SCAN dielectric matrix at one q-point with its ground state (3 atoms, 9 k-points, 664 empty bands, 150 eV screening cutoff): 12 s on 4 vCPUs (Intel Xeon).", "Our DFT code, DD-RSH-CAM single point (3 atoms, 243 k-points): 24 s on 16 vCPUs (Intel Xeon).", "Our DFT code, DD-RSH-CAM's screened stand-in single point with band energies (3 atoms, 243 k-points, bands at 5 k-points): 38 s on 16 vCPUs (Intel Xeon).", "Our DFT code, r²SCAN single point, 2 runs (3 atoms): 6 s (144 k-points) and 11 s (600 k-points) on 4 vCPUs (AMD EPYC).", "Our DFT code, r²SCAN single point with band energies, 3 runs (3 atoms, 144 k-points): from 6 s (bands at 35 k-points) to 8 s (bands at 127 k-points) on 4 vCPUs (AMD EPYC), summing to 20 s.", "Our DFT code, HSE06 single point with band energies (3 atoms, 243 k-points, bands at 5 k-points): 41 s on 16 vCPUs (Intel Xeon).", "Our DFT code, r²SCAN single point with band energies (3 atoms, 288 k-points, bands at 4 k-points): 4 s on 4 vCPUs (Intel Xeon).", "Our DFT code, r²SCAN DFPT Γ-point phonons, permittivity and Born charges with their ground state (3 atoms, 243 k-points, further k-points of its own for the field's response): 44 s on 4 vCPUs (Intel Xeon).", "pydefect, finite-size charge corrections, 29 runs: 1 to 4 s each on 4 vCPUs, summing to 64 s.", "Its runs, timed or not, include those on the perfect crystal, and the semilocal search for the defect's structures."]}}